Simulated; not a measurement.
{"formula": "Ti3FeCo2", "space_group": "P-3m1", "property": "Bader charges", "method": {"name": "r²SCAN, with Bader's analysis of the density", "program": "our DFT code", "known_error": "In our tests on over 100 crystals, our DFT code's and VASP's mean charges of an element differed by 0.01 e in the median, and by about 0.3 e at most, in perchlorates, where our DFT code's match a calculation with all the electrons."}, "notes": ["A Bader charge is not an oxidation state: in a salt it's usually smaller, and in an alloy it also counts how the atoms share the space.", "Our own script averages the atoms' charges, and gives any maximum of the density on a bond between two like atoms of a non-metal or metalloid to those atoms.", "Electrons between the atoms, as in an electride, count as an atom's unless the density has a maximum there.", "The remaining notes are on the crystal's structure and ground state.", "r²SCAN can give a metal moments that are too large, or that the real one lacks, and can choose the wrong order."], "values": {"mean_charges_e": {"Ti": 1.3, "Fe": -1.3, "Co": -1.3}, "mean_basin_volumes_Å3": {"Ti": 9.9, "Fe": 16.8, "Co": 16.6}}, "structure": {"cell": {"a": 4.218, "c": 10.336}, "sites": [["Ti", "2c", 0, 0, 0.2479], ["Ti", "2d", "1/3", "2/3", 0.0832], ["Ti", "2d", "1/3", "2/3", 0.5855], ["Fe", "2d", "1/3", "2/3", 0.8329], ["Co", "1a", 0, 0, 0], ["Co", "1b", 0, 0, 0.5], ["Co", "2d", "1/3", "2/3", 0.3347]], "relaxed_in": "r²SCAN", "starting_structure": "a calculated one from the Alexandria database"}, "ground_state": {"method": "r²SCAN", "program": "our DFT code", "energy_above_hull_meV_per_atom": 0, "magnetic_order": "ferrimagnetic"}, "run_times": {"this_property": ["Our DFT code, r²SCAN single point with Bader charges (12 atoms, 576 k-points, spin-polarised): 37 s on 16 vCPUs (AMD EPYC)."]}}